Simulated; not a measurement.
{"series": "Ions by the loss of X from Ru(CO)3X, in the gas", "what_changes": "the ligand X", "about": "These values are gathered from the members' own records, and the series may have further members that aren't given here. A pair of members is compared in the methods that have both. The methods disagree on it if two put it in opposite orders, each by more than any stated margin, and it's otherwise too close to tell if one is within that margin. Signs are counted likewise. A percentage is null where the mean size is within the margin. Agreement between methods doesn't show that they're right.", "quantities": [{"quantity": "the threshold at 0 K of dissociative attachment, with the electron on what is lost, in eV", "methods_and_checks": ["A threshold is the least energy that an electron has to bring for the parts at rest, with no barrier or resonance calculated, and a negative one means that the step gives out energy. Single points in PySCF, in a triple-zeta basis with diffuse functions (quadruple zeta for CCSD(T)), on ωB97X-D3(BJ) structures, with a shared spin–orbit shift and, unless the value is vertical, zero-point energy. A member may never have been made. Each ion has the lowest form that any start reached. Other isomers weren't searched for, and may lie lower. Thresholds of attachment aren't checked against measurements."], "members": [{"member": "e⁻ + Ru(allyl)(CO)3 → Ru(CO)3 + allyl⁻ (X = allyl, allyl)", "ωB97M-V": 2.21, "PBE0-D3(BJ)": 2.18, "r²SCAN-D4": 2.19, "B2GP-PLYP-D3(BJ)": 2.2}, {"member": "e⁻ + RuH(CO)3 → Ru(CO)3 + H⁻ (X = H)", "ωB97M-V": 2.02, "PBE0-D3(BJ)": 2.0, "r²SCAN-D4": 1.9, "B2GP-PLYP-D3(BJ)": 1.81, "CCSD(T)": 1.82}, {"member": "e⁻ + RuF(CO)3 → Ru(CO)3 + F⁻ (X = F)", "ωB97M-V": 1.04, "PBE0-D3(BJ)": 0.91, "r²SCAN-D4": 0.97, "B2GP-PLYP-D3(BJ)": 0.57, "CCSD(T)": 0.83}, {"member": "e⁻ + RuCl(CO)3 → Ru(CO)3 + Cl⁻ (X = Cl)", "ωB97M-V": 0.08, "PBE0-D3(BJ)": -0.01, "r²SCAN-D4": -0.08, "B2GP-PLYP-D3(BJ)": -0.27, "CCSD(T)": -0.1}, {"member": "e⁻ + RuBr(CO)3 → Ru(CO)3 + Br⁻ (X = Br)", "ωB97M-V": -0.12, "PBE0-D3(BJ)": -0.2, "r²SCAN-D4": -0.3, "B2GP-PLYP-D3(BJ)": -0.43, "CCSD(T)": -0.31}, {"member": "e⁻ + RuI(CO)3 → Ru(CO)3 + I⁻ (X = I)", "ωB97M-V": -0.35, "PBE0-D3(BJ)": -0.4, "r²SCAN-D4": -0.53, "B2GP-PLYP-D3(BJ)": -0.58, "CCSD(T)": -0.53}], "agreement": {"margin": 0.05, "all methods": {"on_each_member's_sign": {"agree": 5, "disagree": 1}, "on_each_pair's_order": {"agree": 15, "disagree": 0}}, "PBE0-D3(BJ) against ωB97M-V": {"on_each_member's_sign": {"agree": 5, "disagree": 0, "too_close_to_tell": 1}, "on_each_pair's_order": {"agree": 15, "disagree": 0}, "mean_difference": -0.0667, "mean_absolute_difference_as_percent_of_the_mean_size": 6.9, "mean_absolute_difference_in_changes_between_members_as_percent_of_their_mean_size": 3.8}, "r²SCAN-D4 against ωB97M-V": {"on_each_member's_sign": {"agree": 5, "disagree": 1}, "on_each_pair's_order": {"agree": 15, "disagree": 0}, "mean_difference": -0.122, "mean_absolute_difference_as_percent_of_the_mean_size": 12.5, "mean_absolute_difference_in_changes_between_members_as_percent_of_their_mean_size": 5.8}, "B2GP-PLYP-D3(BJ) against ωB97M-V": {"on_each_member's_sign": {"agree": 5, "disagree": 1}, "on_each_pair's_order": {"agree": 15, "disagree": 0}, "mean_difference": -0.263, "mean_absolute_difference_as_percent_of_the_mean_size": 27.1, "mean_absolute_difference_in_changes_between_members_as_percent_of_their_mean_size": 13.9}, "CCSD(T) against ωB97M-V": {"on_each_member's_sign": {"agree": 4, "disagree": 1}, "on_each_pair's_order": {"agree": 10, "disagree": 0}, "mean_difference": -0.192, "mean_absolute_difference_as_percent_of_the_mean_size": 26.6, "mean_absolute_difference_in_changes_between_members_as_percent_of_their_mean_size": 1.4}}}, {"quantity": "the threshold at 0 K of dissociative ionisation, in eV", "methods_and_checks": ["A threshold is the least energy that an electron has to bring for the parts at rest, with no barrier or resonance calculated, and a negative one means that the step gives out energy. Single points in PySCF, in a triple-zeta basis with diffuse functions (quadruple zeta for CCSD(T)), on ωB97X-D3(BJ) structures, with a shared spin–orbit shift and, unless the value is vertical, zero-point energy. A member may never have been made. Each ion has the lowest form that any start reached. Other isomers weren't searched for, and may lie lower. The check that follows covers only the members that are marked as within it. On 16 measured thresholds of dissociative ionisation (of halomethanes, three hydrides and three carbonyls), ωB97M-V is off by a mean of 0.25 eV (2.1%), which passes the limit of 3% that was set beforehand, as do its trends."], "members": [{"member": "e⁻ + Ru(allyl)(CO)3 → Ru(CO)3⁺ + allyl + 2 e⁻ (X = allyl, allyl)", "ωB97M-V": 9.85, "PBE0-D3(BJ)": 10.05, "r²SCAN-D4": 10.21, "B2GP-PLYP-D3(BJ)": 10.46}, {"member": "e⁻ + RuH(CO)3 → Ru(CO)3⁺ + H + 2 e⁻ (X = H)", "ωB97M-V": 9.94, "PBE0-D3(BJ)": 10.05, "r²SCAN-D4": 10.27, "B2GP-PLYP-D3(BJ)": 10.11, "CCSD(T)": 10.07}, {"member": "e⁻ + RuF(CO)3 → Ru(CO)3⁺ + F + 2 e⁻ (X = F)", "ωB97M-V": 11.53, "PBE0-D3(BJ)": 11.6, "r²SCAN-D4": 11.95, "B2GP-PLYP-D3(BJ)": 11.73, "CCSD(T)": 11.71}, {"member": "e⁻ + RuCl(CO)3 → Ru(CO)3⁺ + Cl + 2 e⁻ (X = Cl)", "ωB97M-V": 10.83, "PBE0-D3(BJ)": 10.98, "r²SCAN-D4": 11.18, "B2GP-PLYP-D3(BJ)": 11.03, "CCSD(T)": 10.96}, {"member": "e⁻ + RuBr(CO)3 → Ru(CO)3⁺ + Br + 2 e⁻ (X = Br)", "ωB97M-V": 10.27, "PBE0-D3(BJ)": 10.53, "r²SCAN-D4": 10.72, "B2GP-PLYP-D3(BJ)": 10.6, "CCSD(T)": 10.49}, {"member": "e⁻ + RuI(CO)3 → Ru(CO)3⁺ + I + 2 e⁻ (X = I)", "ωB97M-V": 9.74, "PBE0-D3(BJ)": 10.04, "r²SCAN-D4": 10.16, "B2GP-PLYP-D3(BJ)": 10.13, "CCSD(T)": 9.94}], "agreement": {"margin": 0.05, "all methods": {"on_each_member's_sign": {"agree": 6, "disagree": 0}, "on_each_pair's_order": {"agree": 12, "disagree": 1, "too_close_to_tell": 2}}, "PBE0-D3(BJ) against ωB97M-V": {"on_each_member's_sign": {"agree": 6, "disagree": 0}, "on_each_pair's_order": {"agree": 12, "disagree": 0, "too_close_to_tell": 3}, "mean_difference": 0.182, "mean_absolute_difference_as_percent_of_the_mean_size": 1.8, "mean_absolute_difference_in_changes_between_members_as_percent_of_their_mean_size": 13.5}, "r²SCAN-D4 against ωB97M-V": {"on_each_member's_sign": {"agree": 6, "disagree": 0}, "on_each_pair's_order": {"agree": 14, "disagree": 0, "too_close_to_tell": 1}, "mean_difference": 0.388, "mean_absolute_difference_as_percent_of_the_mean_size": 3.7, "mean_absolute_difference_in_changes_between_members_as_percent_of_their_mean_size": 7.1}, "B2GP-PLYP-D3(BJ) against ωB97M-V": {"on_each_member's_sign": {"agree": 6, "disagree": 0}, "on_each_pair's_order": {"agree": 13, "disagree": 1, "too_close_to_tell": 1}, "mean_difference": 0.317, "mean_absolute_difference_as_percent_of_the_mean_size": 3.1, "mean_absolute_difference_in_changes_between_members_as_percent_of_their_mean_size": 23.7}, "CCSD(T) against ωB97M-V": {"on_each_member's_sign": {"agree": 5, "disagree": 0}, "on_each_pair's_order": {"agree": 10, "disagree": 0}, "mean_difference": 0.172, "mean_absolute_difference_as_percent_of_the_mean_size": 1.6, "mean_absolute_difference_in_changes_between_members_as_percent_of_their_mean_size": 5.6}}}, {"quantity": "the threshold at 0 K of dissociative attachment, with the electron on what remains, in eV", "methods_and_checks": ["A threshold is the least energy that an electron has to bring for the parts at rest, with no barrier or resonance calculated, and a negative one means that the step gives out energy. Single points in PySCF, in a triple-zeta basis with diffuse functions (quadruple zeta for CCSD(T)), on ωB97X-D3(BJ) structures, with a shared spin–orbit shift and, unless the value is vertical, zero-point energy. A member may never have been made. Each ion has the lowest form that any start reached. Other isomers weren't searched for, and may lie lower. Thresholds of attachment aren't checked against measurements."], "members": [{"member": "e⁻ + Ru(allyl)(CO)3 → Ru(CO)3⁻ + allyl (X = allyl, allyl)", "note": "ωB97M-V lies 0.35 eV outside the other functionals' range for this value, so the main value is unsure. In smaller compounds of transition metals where it did so, CCSD(T) usually lay towards the others.", "ωB97M-V": 1.11, "PBE0-D3(BJ)": 0.76, "r²SCAN-D4": 0.52, "B2GP-PLYP-D3(BJ)": 0.68}, {"member": "e⁻ + RuH(CO)3 → Ru(CO)3⁻ + H (X = H)", "note": "ωB97M-V is 0.45 eV from CCSD(T) for this value, so the main value is unsure.", "ωB97M-V": 1.2, "PBE0-D3(BJ)": 0.77, "r²SCAN-D4": 0.58, "B2GP-PLYP-D3(BJ)": 0.33, "CCSD(T)": 0.75}, {"member": "e⁻ + RuF(CO)3 → Ru(CO)3⁻ + F (X = F)", "note": "ωB97M-V is 0.41 eV from CCSD(T) for this value, so the main value is unsure.", "ωB97M-V": 2.79, "PBE0-D3(BJ)": 2.32, "r²SCAN-D4": 2.26, "B2GP-PLYP-D3(BJ)": 1.94, "CCSD(T)": 2.38}, {"member": "e⁻ + RuCl(CO)3 → Ru(CO)3⁻ + Cl (X = Cl)", "note": "ωB97M-V is 0.45 eV from CCSD(T) for this value, so the main value is unsure.", "ωB97M-V": 2.09, "PBE0-D3(BJ)": 1.7, "r²SCAN-D4": 1.49, "B2GP-PLYP-D3(BJ)": 1.25, "CCSD(T)": 1.64}, {"member": "e⁻ + RuBr(CO)3 → Ru(CO)3⁻ + Br (X = Br)", "note": "ωB97M-V is 0.37 eV from CCSD(T) for this value, so the main value is unsure.", "ωB97M-V": 1.53, "PBE0-D3(BJ)": 1.25, "r²SCAN-D4": 1.03, "B2GP-PLYP-D3(BJ)": 0.81, "CCSD(T)": 1.16}, {"member": "e⁻ + RuI(CO)3 → Ru(CO)3⁻ + I (X = I)", "note": "ωB97M-V is 0.38 eV from CCSD(T) for this value, so the main value is unsure.", "ωB97M-V": 1.0, "PBE0-D3(BJ)": 0.76, "r²SCAN-D4": 0.48, "B2GP-PLYP-D3(BJ)": 0.35, "CCSD(T)": 0.62}], "agreement": {"margin": 0.05, "all methods": {"on_each_member's_sign": {"agree": 6, "disagree": 0}, "on_each_pair's_order": {"agree": 12, "disagree": 1, "too_close_to_tell": 2}}, "PBE0-D3(BJ) against ωB97M-V": {"on_each_member's_sign": {"agree": 6, "disagree": 0}, "on_each_pair's_order": {"agree": 12, "disagree": 0, "too_close_to_tell": 3}, "mean_difference": -0.36, "mean_absolute_difference_as_percent_of_the_mean_size": 22.2, "mean_absolute_difference_in_changes_between_members_as_percent_of_their_mean_size": 13.4}, "r²SCAN-D4 against ωB97M-V": {"on_each_member's_sign": {"agree": 6, "disagree": 0}, "on_each_pair's_order": {"agree": 14, "disagree": 0, "too_close_to_tell": 1}, "mean_difference": -0.56, "mean_absolute_difference_as_percent_of_the_mean_size": 34.6, "mean_absolute_difference_in_changes_between_members_as_percent_of_their_mean_size": 7.4}, "B2GP-PLYP-D3(BJ) against ωB97M-V": {"on_each_member's_sign": {"agree": 6, "disagree": 0}, "on_each_pair's_order": {"agree": 13, "disagree": 1, "too_close_to_tell": 1}, "mean_difference": -0.727, "mean_absolute_difference_as_percent_of_the_mean_size": 44.9, "mean_absolute_difference_in_changes_between_members_as_percent_of_their_mean_size": 23.9}, "CCSD(T) against ωB97M-V": {"on_each_member's_sign": {"agree": 5, "disagree": 0}, "on_each_pair's_order": {"agree": 10, "disagree": 0}, "mean_difference": -0.412, "mean_absolute_difference_as_percent_of_the_mean_size": 23.9, "mean_absolute_difference_in_changes_between_members_as_percent_of_their_mean_size": 5.1}}}]}